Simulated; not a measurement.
{"formula": "Rb2Au3", "space_group": "Immm", "property": "Bader charges", "method": {"name": "r²SCAN, with Bader's analysis of the density", "program": "our DFT code", "known_error": "In our tests on over 100 crystals, our DFT code's and VASP's mean charges of an element differed by 0.01 e in the median, and by about 0.3 e at most, in perchlorates, where our DFT code's match a calculation with all the electrons."}, "notes": ["A Bader charge is not an oxidation state: in a salt it's usually smaller, and in an alloy it also counts how the atoms share the space.", "Our own script averages the atoms' charges, and gives any maximum of the density on a bond between two like atoms of a non-metal or metalloid to those atoms.", "Electrons between the atoms, as in an electride, count as an atom's unless the density has a maximum there.", "The values leave out spin–orbit coupling."], "values": {"mean_charges_e": {"Rb": 0.75, "Au": -0.5}, "mean_basin_volumes_Å3": {"Rb": 27.2, "Au": 30.4}}, "structure": {"cell": {"a": 4.98, "b": 5.512, "c": 10.625}, "sites": [["Rb", "4i", 0, 0, 0.3036], ["Au", "2b", 0, 0.5, 0.5], ["Au", "4g", 0, 0.2527, 0]], "relaxed_in": "r²SCAN", "starting_structure": "a measured one from the Crystallography Open Database"}, "ground_state": {"method": "r²SCAN", "program": "our DFT code", "energy_above_hull_meV_per_atom": 0, "magnetic_order": "none"}, "run_times": {"this_property": ["Our DFT code, r²SCAN single point with Bader charges (5 atoms, 600 k-points): 29 s on 4 vCPUs (Intel Xeon)."]}}